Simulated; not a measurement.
{"fragment": "IrCp(CO)", "formula": "IrC6H5O", "abbreviations": {"Cp": "cyclopentadienyl, C5H5"}, "face": "Ir(211)", "about": "Part of a network of reactions for the thermal atomic layer deposition of Ir on itself. The slab was cut from the crystal at rev-vdW-DF2's lattice (a = 3.859 Å), and is 8.5 Å thick, with its lowest 50% of atoms held. It has (111) terraces three atoms wide, between (100) steps. In rev-vdW-DF2's tests of this slab with Cl, CO and an adatom, a finer k-mesh than the energies' moved an energy of adsorption by up to 0.008 eV (0.4%), a wider cell (where the site was the same) by 0.009 eV (0.5%), and more held layers by 0.02 eV (1.2%), where the percentages are of those energies' mean size.", "method": "Plane-wave PAW DFT. rev-vdW-DF2 made the structures and vibrations, from starts that learned potentials proposed, and r²SCAN+rVV10, optB88-vdW and RPBE are single points on those structures. optB88-vdW is close kin to rev-vdW-DF2, so their agreement shows little, and RPBE has no dispersion, so it binds large fragments too weakly. A star marks what is adsorbed. Each fragment is alone in its cell on a clean face, where a film that grows is crowded and rough. Energies are electronic, with no zero-point energy unless they say so. The slab is Ir72, with its lowest 36 atoms held, in a cell of 1.09 nm² by 25 Å, with a dipole correction. Its k-mesh is 2×2 shifted for structures and 3×3 shifted for energies, which are extrapolated from a Gaussian smearing of 0.2 eV. Each energy had a search for lower electronic states. rev-vdW-DF2's also tested for a magnet, and the other methods have spin only where it found one. Free molecules and solids were relaxed in rev-vdW-DF2 too, in cells and meshes of their own, and each method has one cutoff for them and the slab. Atoms count as bonded within 1.22 times the sum of their covalent radii plus 0.1 Å, and hollows of different stacking aren't told apart. Wavenumbers are with the slab held still, so by the reduced mass the stretch of a bond to one of its atoms is too low, by up to about half where that atom is much the lighter.", "search": "The learned potential PET-MAD relaxed 112 starts, which were made by docking it at random sites. It then tried 96 changes to the lowest. Another learned potential relaxed 144 more starts. DFT relaxed 5 of the proposed structures.", "known_errors": ["Against 9 binding energies of H, O and small molecules on Ru, Rh and Ir, derived from measurements, the mean absolute error was 0.33 eV (29% of the mean size) in rev-vdW-DF2, 0.49 (43%) in r²SCAN+rVV10, 0.33 (29%) in optB88-vdW and 0.29 (25%) in RPBE. In rev-vdW-DF2, all of them were too strong. RPBE's error is mostly that of NH₃ and two alkanes, which it binds too weakly or not at all. In rev-vdW-DF2, 7 differences between them of over 0.2 eV (0.61 on average) were 25% off, and 100% had the right sign. So rev-vdW-DF2 missed our pass mark (0.2 eV and 25%, with differences under 50% off and 85% right in sign). Trends between faces are barely tested. No measured case had a halogen, a precursor or a large ligand, or was on Mo or a compound.", "In all 26 whole reactions that were checked against tabulated enthalpies (of metal halides, carbonyls and RuO₄), all four methods put the way from the gaseous precursor to the film too far uphill, by a mean 1.6 to 1.9 eV a molecule (47% to 57% of the mean size). Their spread doesn't show this error, and how it's shared among the steps is unknown.", "A random 75 early fragments were searched again, about three times as hard and from another seed. In rev-vdW-DF2 that found a state over 0.1 eV lower (3% of a mean formation energy) in 6 of them, by at most 0.8 eV. The larger ones among them had had about 50 to 65 starts on PET-MAD, where later ones have 112."], "first_starts_that_became_something_else_on_PET-MAD": {"Ir(Cp)* + CO*": 14, "Ir(cyclo[CCHCHCHCH])(CO)* + H*": 4, "Ir([O][C]12[CH][CH][CH][CH]1[CH]2)*": 1, "Ir(CO)* + (Cp)*": 1}, "formation_energy_eV": {"reaction": "Ir(solid) + 6 CH4(g) + H2O(g) → IrCp(CO)* + 10.5 H2(g)", "rev-vdW-DF2": 4.41, "r²SCAN+rVV10": 4.89, "optB88-vdW": 4.47, "RPBE": 6.56, "range": "2.15 eV, 42% of their mean size (0.48 eV without RPBE)", "signs": "agree"}, "in_rev-vdW-DF2": {"bonded": "Ir to 5 Ir; C to 1 Ir (×5)", "bonds_to_the_slab_Å": {"Ir1–Ir(s)": [2.56, 2.56, 2.63, 2.69, 2.69], "C2–Ir(s)": [2.19], "C4–Ir(s)": [2.28], "C8–Ir(s)": [2.28], "C10–Ir(s)": [2.19], "C12–Ir(s)": [2.07]}, "own_bonds_Å": {"C2–C4": 1.44, "Ir1–C6": 2.12, "C4–C6": 1.48, "C6–C8": 1.48, "C2–C10": 1.49, "C8–C10": 1.44, "Ir1–C12": 2.0, "C12–O13": 1.18}, "bader_charge_e": -0.15, "bader_charges_e": {"Ir1": 0.22, "C2": -0.09, "C4": -0.09, "C6": -0.11, "C8": -0.09, "C10": -0.09, "C12": 0.79, "O13": -1.1}, "work_function_eV": {"clean": 5.53, "with_it": 4.75}, "d_band_centre_of_the_bonded_atoms_when_clean_eV": -2.1, "largest_move_of_a_slab_atom_Å": 0.23, "wavenumbers_cm-1": "51 93 115 135 137 155 169 206 333 351 400 414 422 449 587 633 758 762 801 802 835 897 909 924 944 965 1028 1038 1226 1260 1278 1330 1356 1785 3063 3090 3098 3113 3116", "poses_and_their_eV_above_it_on_the_structures_mesh": [["Ir to 5 Ir; C to 1 Ir (×5)", 0.0], ["Ir to 5 Ir; C to 1 Ir (×4)", 0.04], ["Ir to 5 Ir; C to 1 Ir (×4)", 0.1], ["Ir to 5 Ir; C to 1 Ir (×2)", 0.24]], "structure_Å": "Ir1 0.00 0.00 0.71; C2 -1.39 -2.89 2.05; H3 -1.52 -3.95 2.26; C4 -0.22 -2.13 2.40; H5 0.70 -2.56 2.79; C6 -0.60 -0.72 2.61; H7 -0.12 -0.13 3.39; C8 -2.06 -0.65 2.40; H9 -2.67 0.16 2.79; C10 -2.55 -1.95 2.05; H11 -3.57 -2.29 2.25; C12 1.17 1.42 1.51; O13 1.51 1.83 2.57; Ir(s) -1.02 1.00 -1.41; Ir(s) 1.18 -0.81 -1.41; Ir(s) 1.48 1.81 -0.49; Ir(s) -0.31 -2.61 0.17; Ir(s) -2.50 -0.83 0.17"}, "notes_on_the_results": {"doubts": ["It has a ring that lies on the slab, and holds its Ir by only one carbon, so it's well on the way to splitting."]}, "run_times": ["a search for a fragment's poses with the learned potential PET-MAD (85 atoms): 907 s on 16 vCPUs (Intel Xeon).", "relaxations with a learned potential, and not DFT (85 atoms): 34 s on one shared H100.", "rev-vdW-DF2 relaxation of a slab, 6 runs (72 to 85 atoms): 37 to 876 s each on 16 vCPUs (AMD EPYC, Intel Xeon).", "rev-vdW-DF2 single point on a slab, with a search for lower electronic states, 4 runs (72 to 85 atoms): 23 to 994 s each on 16 vCPUs (AMD EPYC, Intel Xeon).", "r²SCAN+rVV10 single point on a slab, with a search for lower electronic states, 2 runs (72 to 85 atoms): 120 to 164 s each on 16 vCPUs (AMD EPYC).", "optB88-vdW single point on a slab, with a search for lower electronic states, 2 runs (72 to 85 atoms): 48 to 82 s each on 16 vCPUs (AMD EPYC).", "RPBE single point on a slab, with a search for lower electronic states, 2 runs (72 to 85 atoms): 37 to 143 s each on 16 vCPUs (AMD EPYC, Intel Xeon).", "rev-vdW-DF2 force constants of an adsorbate by finite differences in the DFT code, 3 runs (85 atoms): 607 to 1,377 s each on 16 vCPUs (AMD EPYC, Intel Xeon)."]}